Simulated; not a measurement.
{"formula": "ScPdGa5", "space_group": "P4/mmm", "property": "relaxed structure and formation energy", "method": {"name": "r²SCAN", "program": "dft", "known_error": "On alloys and other crystals with few anions or none in our tests, it missed measured formation enthalpies by 0.05 eV per atom and volumes by 1.5% on average. Its competing phases and elements may have used any of our builds. Put on one zero, their energies agreed within 0.13 meV per atom in nine of ten, but about one magnetic run in fifty ended in another state."}, "notes": ["A learned potential took the relaxation's first steps, and DFT finished it. No distortion of lower symmetry was looked for, except any that an order of spins or orbitals brings, so the crystal may be unstable against one.", "The hull is built from a list of measured and predicted phases of these elements, in the same method. Most of those were relaxed by a learned potential and then loosely by DFT, which in a few left the potential's cell as it was.", "In our tests the cohesive energies of 22 transition metals missed by 0.4 eV per atom on average, and a compound carries its elements' errors in proportion.", "The states at the Fermi level are averaged over about 0.1 eV.", "A label such as Ga1 counts that element's sites, in the structure's order.", "The formation energy is relative to hcp Sc (ferromagnetic in r²SCAN, unlike the real metal; the moments lower that metal by about 40 meV per Sc atom), fcc Pd (ferromagnetic in r²SCAN, unlike the real metal; the moments lower that metal by about 10 meV per Pd atom) and α-Ga.", "Our list of phases has no other structure of this formula, so none was compared."], "values": {"formation_energy_eV_per_atom": -0.491, "energy_above_hull_meV_per_atom": 0, "cohesive_energy_eV_per_atom": 3.68, "band_gap_eV": 0.0, "states_at_fermi_level_per_eV_per_atom": 0.32, "unenhanced_sommerfeld_coefficient_mJ_per_K2_per_mol_of_atoms": 0.75, "density_g_per_cm3": 6.91, "volume_Å3_per_atom": 17.16, "magnetic_order": "none", "dimensions_of_bonding": 3, "is_polar": false, "nearest_neighbours_Å": {"Pd–Ga": 2.55, "Ga–Ga": 2.81, "Sc–Ga": 2.86}, "neighbours": {"Sc": "12 Ga (8 at 2.86 and 4 at 3.01 Å) and 2 Pd at 3.31 Å", "Pd": "8 Ga at 2.55 Å and 2 Sc at 3.31 Å", "Ga1": "8 Ga at 2.86 Å and 4 Sc at 3.01 Å [cuboctahedron]", "Ga2": "2 Pd at 2.55 Å, 7 Ga (1 at 2.81, 2 at 2.86 and 4 at 3.01 Å) and 2 Sc at 2.86 Å"}, "lowest_mixture_of_other_formulas": [{"formula": "ScGa3", "space_group": "Pm-3m", "share_of_atoms": 0.571, "formation_energy_eV_per_atom": -0.513, "structure_is_from": "the Materials Project"}, {"formula": "Pd3Ga7", "space_group": "Im-3m", "share_of_atoms": 0.286, "formation_energy_eV_per_atom": -0.418, "structure_is_from": "the Materials Project"}, {"formula": "Pd2Ga3", "space_group": "P-3m1", "share_of_atoms": 0.143, "formation_energy_eV_per_atom": -0.538, "structure_is_by_analogy": true}], "energy_above_that_mixture_meV_per_atom": -2}, "structure": {"cell": {"a": 4.263, "c": 6.612}, "sites": [["Sc", "1a", 0, 0, 0], ["Pd", "1b", 0, 0, 0.5], ["Ga", "1c", 0.5, 0.5, 0], ["Ga", "4i", 0, 0.5, 0.2878]], "relaxed_in": "r²SCAN", "before_relaxation": {"source": "a calculated one from the Alexandria database", "space_group": "P4/mmm", "cell": {"a": 4.32, "c": 6.667}, "sites": [["Sc", "1a", 0, 0, 0], ["Pd", "1b", 0, 0, 0.5], ["Ga", "1c", 0.5, 0.5, 0], ["Ga", "4i", 0, 0.5, 0.2867]]}}, "notes_on_the_results": {"notes": ["The relaxed crystal is itself among the listed phases, one built by analogy with a form of ScNiGa₅.", "No lower state came from starting with parallel or opposed spins."]}, "run_times": {"relaxation_and_ground_state": ["The learned potential PET-MAD, first guess at the structure, which DFT may not use (7 atoms): 18 s on 4 vCPUs (AMD EPYC).", "r²SCAN single point, 9 runs: from 7 s (7 atoms, 256 k-points, light settings) to 24 s (14 atoms, 128 k-points, spin-polarised, light settings) on 4 vCPUs, summing to 2.2 min.", "r²SCAN relaxation (7 atoms, 288 k-points, 6 steps): 11 s on 4 vCPUs (Intel Xeon).", "r²SCAN relaxation (7 atoms, 720 k-points, 4 steps): 8 s on 16 vCPUs (AMD EPYC).", "r²SCAN single point with band energies (7 atoms, 384 k-points, bands at 186 k-points): 11 s on 4 vCPUs (AMD EPYC).", "Together these used 14 vCPU-minutes."]}}